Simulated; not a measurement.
{"formula": "CrTi3S6", "space_group": "P-31c", "property": "magnetocrystalline anisotropy and orbital moments", "method": {"name": "r²SCAN with spin–orbit coupling, in the projected form, by second variation, summed by tetrahedra", "program": "dft", "known_error": "On 20 ferromagnetic metals in our tests, given their measured structures and orders, it had the measured easy direction for 16 and the anisotropy constant within a factor of two for 10, but another order can reverse its sign. r²SCAN has no unique form for spins that can tilt. On 60 random magnets with small cells, in the DFT code but with smearing, older PAW data and coarser k-meshes, the spin–orbit part in its multicollinear form, which we trust less, differed from the projected form's by a median of 21%, and had the other sign for 6. In the projected form, second variation came within 10% of self-consistent runs for 56 of the 58 of those that had both."}, "notes": ["The anisotropy is for 0 K, and includes the dipolar energy. We haven't tested the orbital moments against measurements.", "An element's sites are numbered as they come in the structure.", "The remaining notes are on the crystal's structure and ground state.", "Without a U, r²SCAN can turn an insulating sulfide or selenide with moments into a metal, as r²SCAN did GaV₄S₈ in our tests, though most such metals had no gap in HSE06 either.", "r²SCAN can give a metal moments that are too large, or that the real one lacks, and can choose the wrong order."], "structure": {"cell": {"a": 5.915, "c": 11.682}, "sites": [["Cr", "2c", "1/3", "2/3", 0.25], ["Ti", "2b", 0, 0, 0], ["Ti", "4f", "1/3", "2/3", 0.508], ["S", "12i", 0.0065, 0.3362, 0.1236]], "relaxed_in": "r²SCAN", "starting_structure": "a calculated one from the Open Quantum Materials Database"}, "values": {"anisotropy_constant_MJ_per_m3": -0.099, "anisotropy_energy_meV_per_magnetic_atom": -0.11, "easy_plane_at_right_angles_to": "c", "direction_is_clear_of_the_k_point_error": true, "orbital_moments_μB": {"spins along c": {"Cr": -0.015, "Ti2": -0.004}, "spins along [1 −1 0]": {"Cr": -0.013, "Ti2": -0.006}}}, "ground_state": {"method": "r²SCAN", "program": "dft", "energy_above_hull_meV_per_atom": 2, "magnetic_order": "antiferromagnetic"}, "notes_on_the_results": {"notes": ["In the calculated order, spins are parallel out to 5.91 Å, and opposed in all of the Cr–Cr pairs at 6.77 Å and in all at 8.99 Å. The real crystal's pattern can be another.", "Spin–orbit coupling is added to the collinear state by second variation. In r²SCAN the spin moments within atomic spheres are Cr ±3.03, Ti2 ±0.24 μB.", "The spins lie in the plane at right angles to c. Along c they cost 0.109 meV per magnetic atom more, so K = −0.099 MJ/m³, to within about 0.008 from the k-points and how they are summed.", "In meV per magnetic atom, the energy along [1 −1 0] less that along c is made of −0.076 from spin–orbit coupling in second variation with smearing, +0.000 from removing the smearing and −0.033 from the dipolar fields between the atoms (without a sample's shape). Half the change in each element's spin–orbit energy is Cr −0.049, Ti −0.025, S −0.003. That splits what two elements cause together equally between them, and would add up to the first part if second order were exact.", "Orbital moments are means over a site's atoms, projected on orthogonalised (Löwdin) atomic orbitals, in second variation, and positive where parallel to the atom's spin.", "The dipolar part is summed over the spin density of the run without spin–orbit coupling. It leaves out each atom's field on itself, taking an atom to be all the points that lie nearest to it. With touching spheres as the atoms, it would be −0.036 meV per magnetic atom, in place of −0.033.", "In its projected form, r²SCAN sees the spin density only along the direction that is being tested, so a tilt of the spins away from that direction has no exchange field.", "The finest k-mesh has 1,568 points. The directions' energies are summed on it by tetrahedra, which have no smearing but converge more slowly with the k-mesh. The density, the spin and orbital moments and the elements' shares have a Gaussian smearing of 0.1 eV. The PAW data and the cutoff, of 528 eV, are the defaults of the DFT code."]}, "run_times": {"this_property": ["r²SCAN single point (20 atoms, 196 k-points, spin-polarised): 62 s on 8 vCPUs (Intel Xeon).", "NumPy and SciPy, dipolar sum over the spin density: 18 s on 8 vCPUs (Intel Xeon).", "r²SCAN single point with force-theorem magnetic anisotropy, continued from the converged state (20 atoms, 196 k-points, 1,568-point k-mesh for the non-self-consistent bands, spin-polarised): 8.4 min on 8 vCPUs (Intel Xeon).", "Together these used 78 vCPU-minutes."]}}